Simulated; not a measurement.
{"formula": "Ca2PbSnTe4", "space_group": "P4/mmm", "property": "electric field gradients and quadrupole couplings", "method": {"name": "r²SCAN+rVV10", "program": "dft", "known_error": "In our tests on 74 crystals, 83 quadrupole couplings of various elements lay typically 10% from the measured ones, and within 25% four times in five, though small ones can be far off."}, "notes": ["The gradients are for atoms at rest. Vzz is the tensor's principal value of largest size. A coupling is the size of eQVzz/h, for the isotope's tabulated quadrupole moment Q (Stone, IAEA, INDC(NDS)-0833, 2021). A site's number counts its element's sites in the structure's order.", "Spin–orbit coupling is left out, which can move the gradients at and beside Pb, Sn and Te. In our tests it moved some heavy elements' by next to nothing, and Bi's in Bi₂Se₃ by over half.", "We haven't compared a gradient at Pb with measurement, so the known error doesn't cover it.", "The remaining notes are on the crystal's structure and ground state.", "The ground state's two gaps alone don't show whether spin–orbit coupling has inverted the bands.", "Without spin–orbit coupling, the gap in r²SCAN+rVV10 of a compound of Pb, Bi or Po can be far wider than the real one, as it is in PbTe and Bi₂Te₃.", "With spin–orbit coupling a gap in r²SCAN+rVV10 is usually too narrow, unless the bands are inverted, so it needn't be nearer the real one than the gap without."], "values": {"sites": {"Ca": {"Vzz_1e21_V_per_m2": 0.049, "asymmetry": 0.0, "Vzz_axis": "along c (towards a neighbouring Te)", "isotope": "43Ca", "quadrupole_coupling_size_MHz": 0.048, "highest_NQR_line_MHz": 0.01}, "Pb": {"Vzz_1e21_V_per_m2": 2.38, "asymmetry": 0.0}, "Sn": {"Vzz_1e21_V_per_m2": 0.94, "asymmetry": 0.0}, "Te1": {"Vzz_1e21_V_per_m2": -19.0, "asymmetry": 0.0}, "Te2": {"Vzz_1e21_V_per_m2": -26.0, "asymmetry": 0.0}, "Te3": {"Vzz_1e21_V_per_m2": 21.6, "asymmetry": 0.0}}}, "structure": {"cell": {"a": 4.518, "c": 12.788}, "sites": [["Ca", "2g", 0, 0, 0.2504], ["Pb", "1c", 0.5, 0.5, 0], ["Sn", "1d", 0.5, 0.5, 0.5], ["Te", "1a", 0, 0, 0], ["Te", "1b", 0, 0, 0.5], ["Te", "2h", 0.5, 0.5, 0.2529]], "relaxed_in": "r²SCAN+rVV10", "starting_structure": "a calculated one, made by putting other elements into a structure from the Materials Project or the Crystallography Open Database and relaxing it with the learned potential PET-OMat"}, "ground_state": {"method": "r²SCAN+rVV10", "program": "dft", "energy_above_hull_meV_per_atom": 9, "magnetic_order": "none"}, "run_times": {"this_property": ["r²SCAN+rVV10 single point with electric field gradients (8 atoms, 128 k-points): 14 s on 4 vCPUs (Intel Xeon)."]}}